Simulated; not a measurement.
{"formula": "Tl2HgPuCl6", "space_group": "R3", "property": "magnetic ground state among collinear orders", "method": {"name": "r²SCAN+rVV10", "program": "dft", "known_error": "On compounds of Ce, Yb and the actinides in our tests, it told rightly whether a magnet has a net moment or is an antiferromagnet in 29 of 41, and gave moments to 30 of 43 that have no magnetic order."}, "notes": ["The moments are spins alone, and a site's is that within a sphere whose radius is about 0.4 of its atom's shortest bond.", "The values with spin–orbit coupling rest on a further run, with no atom moved and the spins started along c. All the others leave it out. A small change in an actinide's spin doesn't show that the coupling matters little.", "A partly filled 5f shell has several states in r²SCAN, and a calculation can end in one that is up to 0.1 eV per atom above the lowest, with another gap and another ranking of the magnetic orders.", "The moments on plutonium are the spins alone, without the orbital moment, which opposes the spin and is usually as large or larger. The real moments on plutonium, and their order, may be quite different, or they may vanish.", "r²SCAN puts the filled 5f levels of plutonium too high and the empty ones too low, so the real gap may be much wider than r²SCAN's, as it was by 1.5 to 2 eV in our tests of three dioxides."], "caution": "Some of these results are doubtful; see the notes after them.", "structure": {"cell": {"a": 7.19, "c": 23.315}, "sites": [["Tl", "3a", 0, 0, 0], ["Tl", "3a", 0, 0, 0.4614], ["Hg", "3a", 0, 0, 0.147], ["Pu", "3a", 0, 0, 0.6325], ["Cl", "9b", 0.0934, 0.7684, 0.5658], ["Cl", "9b", 0.1045, 0.3421, 0.366]], "relaxed_in": "r²SCAN+rVV10", "starting_structure": "a calculated one from the Alexandria database"}, "values": {"magnetic_order": "ferromagnetic", "kind_of_order_is_decided_in_this_method": false, "net_moment_μB_per_formula_unit": 4.0, "magnetisation_T": 0.13, "site_moments_μB": {"Pu": 3.86}, "with_spin_orbit": {"sizes_of_spin_moments_μB": {"Pu": 3.67}, "net_spin_moment_μB_per_formula_unit": 3.84}, "without_it_on_the_same_k_points": {"sizes_of_spin_moments_μB": {"Pu": 3.86}, "net_spin_moment_μB_per_formula_unit": 4.0}, "list_of_orders": [{"order": "spins opposed in none of the Pu–Pu pairs at 7.19 Å and all at 8.81 Å", "energy_meV_per_magnetic_atom": -0.1}, {"order": "parallel spins", "energy_meV_per_magnetic_atom": 0}, {"order": "spins opposed in 2/3 of the Pu–Pu pairs at 7.19 Å and 2/3 at 8.81 Å", "energy_meV_per_magnetic_atom": 0.3}, {"order": "spins opposed in 2/3 of the Pu–Pu pairs at 7.19 Å and 1/3 at 8.81 Å", "energy_meV_per_magnetic_atom": 0.3}]}, "ground_state": {"method": "r²SCAN+rVV10", "program": "dft", "energy_above_hull_meV_per_atom": 165}, "notes_on_the_results": {"notes": ["By their coarse meshes of k-points, the list's energies can be several meV off.", "The crystal's relaxation moved far from the starting structure.", "The magnetic order is undecided, since the lowest states are too close to rank with confidence. One of them has opposed spins and no net moment, and the values are for another. The spins lie 7.2 Å or more apart and hardly couple, so they would be paramagnetic at all but the lowest temperatures.", "No state is clearly lower than this one, of those found from eight collinear starts. The list's distances and energies, per Pu, are from rougher runs with fewer k-points, on the structure relaxed from parallel spins. With the full k-points, and relaxed only where that promised a gain, the best other state lies 0.1 meV per Pu lower. That is so slight that parallel spins are shown by convention. In the rougher runs, an opposed order at +0.3 meV per Pu has a gap in r²SCAN+rVV10 that is 0.06 eV wider than parallel spins'."]}}